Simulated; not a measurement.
{"formula": "Mo3Ir", "space_group": "Pm-3n", "property": "optical response and colour of a metal", "method": {"name": "r²SCAN", "program": "dft", "known_error": "In our tests on 21 metals, its reflectance near 633 nm missed the measured one by 4 percentage points in the median, but by 19 to 28 in copper, TiN and AuAl₂, and in an earlier test by 38 in VN."}, "notes": ["The spectrum is that of independent particles, without local fields or spin–orbit coupling. The free electrons' damping isn't calculated, but taken as 0.1 eV. The transitions between bands are smeared by 0.1 eV, and their lifetimes, which would smooth peaks and dips, are left out.", "A reflectance is a flat surface's at normal incidence, and the colour is that of its mirror reflection in daylight. They and ε are means over polarisations. The film is free-standing and has that mean ε, and the sunlight is AM1.5G. The sphere is far smaller than the wavelength, and a value for a range is a mean over photon energy.", "The lowest plasmon is taken as the first energy at which ε₁ rises through zero with an ε₂ under 2, or under 5 if that zero is sharp. The strongest peak of energy loss can lie far higher. Over 8 eV ε₁ often grazes zero, so the plasmon can be many eV wide, and another zero could have counted. Its energy hasn't been tested against measurement."], "values": {"unscreened_plasma_energy_of_free_electrons_eV": 4.51, "lowest_plasmon_eV": 10.84, "interband_onset_eV": null, "reflectance_percent": {"450 nm": 67, "550 nm": 68, "633 nm": 70, "650 nm": 70}, "permittivity_at_633_nm": {"ε1": -13, "ε2": 38}, "interband_ε2": {"0.5 eV": 246, "0.75 eV": 116, "1 eV": 66, "1.25 eV": 52, "1.5 eV": 53, "2 eV": 37, "3 eV": 23, "5 eV": 17}, "plasmonic_quality_−ε1/ε2_at_633_nm": 0.35, "colour_CIELAB": {"L*": 86, "a*": 0, "b*": 2, "C*": 2}, "sunlight_absorbed_by_an_opaque_piece_percent": 28, "daylight_through_a_10_nm_film_percent": 11, "absorption_of_a_small_sphere_in_water_um2_per_um3": {"400 to 700 nm": 8.5, "700 to 1350 nm": 2.5}, "mean_interband_ε2_from_800_to_2500_nm": 90}, "structure": {"cell": {"a": 4.967}, "sites": [["Mo", "6c", 0.25, 0, 0.5], ["Ir", "2a", 0, 0, 0]], "relaxed_in": "r²SCAN", "starting_structure": "a calculated one from the Materials Project"}, "ground_state": {"method": "r²SCAN", "program": "dft", "energy_above_hull_meV_per_atom": 75, "magnetic_order": "none"}, "notes_on_the_results": {"notes": ["With the transitions between bands, the lowest plasmon lies at 10.84 eV, where the mean ε₁ rises through zero and ε₂, with the free electrons' part, is 1.9.", "Up to 8 eV, the mean ε₂ of the transitions between bands has a local peak of 19 at 4.7 eV. It is already over 1 at 0.3 eV, the lowest energy that is looked at, so no onset is given. A clear window, in which it stays under 1 just above the plasmon, is looked for only where the plasmon lies under 5 eV.", "Between 0.5 and 5 eV, a small sphere of it in water absorbs with its most prominent peak at 4.08 eV, where its cross-section for each volume is 35 μm² per μm³ and ε is −3.6 + 13i. The sphere's plasmon needs ε₁ near −3.5 and a small ε₂."]}, "run_times": {"this_property": ["r²SCAN single point with independent-particle optics (8 atoms, 500 k-points, 78 empty bands): 3.0 min on 4 vCPUs (Intel Xeon)."]}}